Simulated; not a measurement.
{"series": "abstraction by a radical, as the crystal changes (reaction: H(g) + H* → H₂(g); face: (110); cover of the other sites: H)", "what_changes": "the crystal", "about": "These values are gathered from the members' own records, and the series may have further members that aren't given here. A pair of members is compared in the methods that have both. The methods disagree on it if two put it in opposite orders, each by more than any stated margin, and it's otherwise too close to tell if one is within that margin. Signs are counted likewise. A percentage is null where the mean size is within the margin. Agreement between methods doesn't show that they're right.", "quantities": [{"quantity": "the largest rise on the whole way from the reactants to the products, any desorption included, in eV", "methods_and_checks": ["Plane-wave PAW DFT on slabs in the DFT code, with no zero-point terms. A learned potential proposed the structures, r²SCAN+rVV10 converged them, and any other method is a single point on those. This sort of step missed our check against measurements. Against 3 measured activation energies for an H atom to take hydrogen from silicon or diamond, with zero-point terms added and the lowest of our mechanisms for each, r²SCAN+rVV10 was off by 0.15 eV on average (131% of their mean size), and too low in each. Most of that error is diamond's, as silicon has almost no barrier. RPBE has no dispersion term, so can put a state that dispersion binds, as it does a large adsorbed molecule, far too high. The methods' agreement is therefore also counted without it. A value “on a cluster” is a hybrid's on the slab, corrected to the named method on a cluster that is cut from it, and so isn't independent of that hybrid's."], "members": [{"member": "Ge, at a surface Ge atom", "note": "No saddle was found.", "r²SCAN+rVV10": 0.0}, {"member": "Si, at a surface Si atom", "note": "No saddle was found.", "r²SCAN+rVV10": 0.0}, {"member": "diamond, at a surface C atom", "r²SCAN+rVV10": 0.09, "CCSD(T) on a cluster": 0.25, "HSE06-D3(BJ)": 0.09, "rev-vdW-DF2": 0.09, "RPBE": 0.08, "ωB97M-V": 0.23}]}, {"quantity": "the reaction energy, in eV", "methods_and_checks": ["Plane-wave PAW DFT on slabs in the DFT code, with no zero-point terms. A learned potential proposed the structures, r²SCAN+rVV10 converged them, and any other method is a single point on those. This sort of step missed our check against measurements. Against 3 measured activation energies for an H atom to take hydrogen from silicon or diamond, with zero-point terms added and the lowest of our mechanisms for each, r²SCAN+rVV10 was off by 0.15 eV on average (131% of their mean size), and too low in each. Most of that error is diamond's, as silicon has almost no barrier. RPBE has no dispersion term, so can put a state that dispersion binds, as it does a large adsorbed molecule, far too high. The methods' agreement is therefore also counted without it. A value “on a cluster” is a hybrid's on the slab, corrected to the named method on a cluster that is cut from it, and so isn't independent of that hybrid's."], "members": [{"member": "Ge, at a surface Ge atom", "r²SCAN+rVV10": -1.5, "CCSD(T) on a cluster": -1.43, "HSE06-D3(BJ)": -1.38, "rev-vdW-DF2": -1.71, "RPBE": -1.64, "ωB97M-V on a cluster": -1.44}, {"member": "Si, at a surface Si atom", "r²SCAN+rVV10": -1.18, "CCSD(T) on a cluster": -1.05, "HSE06-D3(BJ)": -1.09, "rev-vdW-DF2": -1.29, "RPBE": -1.25, "ωB97M-V": -0.99}, {"member": "diamond, at a surface C atom", "r²SCAN+rVV10": -0.48, "CCSD(T) on a cluster": -0.24, "HSE06-D3(BJ)": -0.26, "rev-vdW-DF2": -0.52, "RPBE": -0.57, "ωB97M-V": -0.22}], "agreement": {"margin": 0.03, "all methods but CCSD(T) on a cluster and RPBE and ωB97M-V on a cluster": {"on_each_member's_sign": {"agree": 3, "disagree": 0}, "on_each_pair's_order": {"agree": 3, "disagree": 0}}, "all methods": {"on_each_member's_sign": {"agree": 3, "disagree": 0}, "on_each_pair's_order": {"agree": 3, "disagree": 0}}, "HSE06-D3(BJ) against r²SCAN+rVV10": {"on_each_member's_sign": {"agree": 3, "disagree": 0}, "on_each_pair's_order": {"agree": 3, "disagree": 0}, "mean_difference": 0.143, "mean_absolute_difference_as_percent_of_the_mean_size": 13.6, "mean_absolute_difference_in_changes_between_members_as_percent_of_their_mean_size": 12.7}, "rev-vdW-DF2 against r²SCAN+rVV10": {"on_each_member's_sign": {"agree": 3, "disagree": 0}, "on_each_pair's_order": {"agree": 3, "disagree": 0}, "mean_difference": -0.12, "mean_absolute_difference_as_percent_of_the_mean_size": 11.4, "mean_absolute_difference_in_changes_between_members_as_percent_of_their_mean_size": 16.7}, "ωB97M-V against r²SCAN+rVV10": {"on_each_member's_sign": {"agree": 2, "disagree": 0}, "on_each_pair's_order": {"agree": 1, "disagree": 0}, "mean_difference": 0.225, "mean_absolute_difference_as_percent_of_the_mean_size": 27.1, "mean_absolute_difference_in_changes_between_members_as_percent_of_their_mean_size": 10.0}, "CCSD(T) on a cluster against r²SCAN+rVV10": {"on_each_member's_sign": {"agree": 3, "disagree": 0}, "on_each_pair's_order": {"agree": 3, "disagree": 0}, "mean_difference": 0.147, "mean_absolute_difference_as_percent_of_the_mean_size": 13.9, "mean_absolute_difference_in_changes_between_members_as_percent_of_their_mean_size": 16.7}, "RPBE against r²SCAN+rVV10": {"on_each_member's_sign": {"agree": 3, "disagree": 0}, "on_each_pair's_order": {"agree": 3, "disagree": 0}, "mean_difference": -0.1, "mean_absolute_difference_as_percent_of_the_mean_size": 9.5, "mean_absolute_difference_in_changes_between_members_as_percent_of_their_mean_size": 6.9}}}]}